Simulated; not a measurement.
{"property": "binding energies and charge levels of a defect pair", "host": "4H-SiC", "formula": "SiC", "space_group": "P6_3mc", "defect": "S on a site of C next to Sc on a site of Si", "symbol": "S_C–Sc_Si", "method": "The defects' values and the gaps are calculated by DFT, and not measured. The main ones are the hybrid HSE06's, with r²SCAN's beside them where those were obtained. The program is the DFT code, a plane-wave PAW code, at 420 eV, with one mean-value k-point in each supercell. In every functional the cell is held at r²SCAN's lattice, and the host's sites and the distances between them are r²SCAN's. At each charge r²SCAN relaxed many starts in the small cell (sites, bonds made or broken, spins and random moves), and the best of those in the main cell. HSE06 then relaxed the best few at the charges that might be stable, with further starts where a carrier might settle on one atom. In the main cell the lowest states' energies add r²SCAN's change from that k-point to a 2×2×2 mesh. Charged cells have Kumagai and Oba's correction (Phys. Rev. B 89, 195205), by our own code, with the static permittivity. Band edges are the perfect crystal's in the same functional, a hybrid's from a coarse mesh plus r²SCAN's change to a fine one, and they aren't shifted to the measured gap. As a check of the size, r²SCAN's lowest structures were relaxed again in the large cell. There is no spin–orbit coupling, dispersion term or vibrational energy. Each run's spin is collinear and fixed. Open shells with no net spin were tried only on dangling bonds in a covalent crystal, or where some moments had turned over by themselves. Holes on separate anions were mostly tried only with parallel spins, so their net spin is undecided.", "known_error": "Against 60 measured levels of pairs, most of them in Si and none a deep one in an oxide, this method's HSE06 missed by 0.09 eV on average and by at most 0.42, so close levels or spins may be in the wrong order, and 14 of the 60 came out metastable or at or beyond a band's edge. Against 18 measured binding energies HSE06 missed by 0.21 eV on average and by at most 0.74, nearly always binding too strongly. Other functionals' values weren't checked against measurements. Levels in wide-gap oxides and nitrides are probably less sure, since they move with the share of exact exchange. The large cell moved about 95% of r²SCAN's levels and bindings by 0.09 eV or less, though it tends to move a layered host's further. Searching 61 defects again, with three times the random moves, found a lower state in HSE06 for 5 of them, by 0.2 to 0.5 eV, and at 7 of 183 stable charges.", "definitions": "The two parts are nearest neighbours of their kinds of site, and an interstitial lies beside its partner or on an atom beside it. A binding energy is the separate parts' energy less the pair's, so it's positive where they attract. At a fixed charge the parts share it in the cheapest way that their counted states allow, which may leave a hole (h⁺) or an electron (e⁻) to the crystal. At a given Fermi level each has its own stable charge, and electrons come and go at that level. A neutral defect is the lowest of its neutral state and its charged ones with their carriers given to the crystal, at the band's edge or self-trapped. Each charge has the lowest sites, shape and spin that were found for it, so a level may join states on unlike sites. Levels are thermodynamic. Stable charges, structures and unlabelled values are HSE06's. A level at or just beyond an edge is of a localised state, and may lie inside the real gap, above all where HSE06's is too narrow. Another functional's values are for the same charges, from its own valence band, and may lie outside its own gap. They're left out where no such state was obtained in it, or its lowest isn't counted. A state isn't counted if a carrier has over 30% of its weight spread on the far half of the atoms, so shallow, hydrogen-like levels are missing, and such a donor or acceptor shows as charged across the gap. Nor is one in which the host breaks down at an extreme charge, by joining its anions with more holes than the parts bring or by further atoms leaving their sites, though most that have a milder charge's shape do count, as do most pairs with v_O at +2. Such states weren't searched in full. A state's energy is its cell's less the perfect cell's, with its electrons exchanged at the valence band's top and no reservoir for its atoms. Its nearest atoms are in Å from its middle. An atom's moment is the spin in its share of the cell, which can be a neighbour's dangling bond's. A small v is a vacancy.", "notes_with_values_in_HSE06_unless_they_name_another_method": ["Some of these results are doubtful; see the notes after them."], "band_gap_eV": {"HSE06": 3.14, "r2SCAN": 2.6}, "binding_energies": {"at_fixed_charge": [{"reaction": "S_C(+2) + Sc_Si(-1) → S_C–Sc_Si(+1)", "binding_eV": {"HSE06": 1.55, "r2SCAN": 1.53, "r2SCAN_in_the_large_cell": 1.56}}], "by_fermi_level_in_HSE06": [{"fermi_level": "the valence band's top", "reaction": "S_C(+2) + Sc_Si(0) + e⁻ → S_C–Sc_Si(+1)", "binding_eV": {"HSE06": 1.09}}, {"fermi_level": "mid-gap", "reaction": "S_C(+2) + Sc_Si(-1) → S_C–Sc_Si(+1)", "binding_eV": {"HSE06": 1.56}}, {"fermi_level": "the conduction band's bottom", "reaction": "S_C(0) + Sc_Si(-1) → S_C–Sc_Si(+1) + 2 e⁻", "binding_eV": {"HSE06": 0.62}}], "between_neutral_defects_in_HSE06": {"binding_eV": {"HSE06": 3.29}, "with_their_carriers_in_the_crystal": ["S_C–Sc_Si(+1)"]}, "further_apart_in_r2SCAN": {"charge": 1, "about": "Some pairings beyond nearest neighbours, on the nearest pair's kinds of site, each relaxed once at its spin, with no search. A negative energy means that it's bound more strongly.", "pairings": [{"sites_apart_Å": 3.15, "energy_above_the_nearest_pair_eV": {"r2SCAN": 0.35}}, {"sites_apart_Å": 3.61, "energy_above_the_nearest_pair_eV": {"r2SCAN": 0.74}}, {"sites_apart_Å": 4.4, "energy_above_the_nearest_pair_eV": {"r2SCAN": 0.9}}]}}, "stable_charges_in_HSE06": [1], "charge_transition_levels": [], "levels_at_or_just_beyond_an_edge_in_HSE06": [{"transition": "(+1/-1)", "above_valence_band_eV": {"HSE06": 3.23, "r2SCAN": 2.78}, "below_conduction_band_in_HSE06_eV": -0.09}], "parts_alone": {"S_C": {"stable_charges_in_HSE06": [2, 1, 0], "charge_transition_levels": [{"transition": "(+2/+1)", "above_valence_band_eV": {"HSE06": 2.57, "r2SCAN": 2.08, "r2SCAN_in_the_large_cell": 2.08}, "below_conduction_band_in_HSE06_eV": 0.57}, {"transition": "(+1/0)", "above_valence_band_eV": {"HSE06": 2.77, "r2SCAN": 2.35, "r2SCAN_in_the_large_cell": 2.34}, "below_conduction_band_in_HSE06_eV": 0.37}]}, "Sc_Si": {"stable_charges_in_HSE06": [0, -1], "charge_transition_levels": [{"transition": "(0/-1)", "above_valence_band_eV": {"HSE06": 0.47, "r2SCAN": 0.23, "r2SCAN_in_the_large_cell": 0.2}, "below_conduction_band_in_HSE06_eV": 2.67}], "levels_at_or_just_beyond_an_edge_in_HSE06": [{"transition": "(+1/0)", "above_valence_band_eV": {"HSE06": -0.04, "r2SCAN": -0.22}, "below_conduction_band_in_HSE06_eV": 3.18}]}}, "states": [{"method": "HSE06, with r²SCAN's change to the finer mesh in its energy", "charge": 3, "stable_for_fermi_levels_eV": null, "net_spin_μB": 2, "structure": "One S lies on a 4-fold site of C, with 3 Si at 2.18 to 2.19 Å and 1 Sc at 2.46 Å. One Sc lies 0.65 Å from a 4-fold site of Si, with 4 C at 2.07 to 2.37 Å and 1 S at 2.46 Å. Those two atoms are 2.46 Å apart. Its largest moments, in μB, are 0.49 on C, 0.43 on C, 0.21 on Sc and 0.15 on C.", "energy_eV": {"HSE06": -2149.728}, "of_which_Kumagai_Oba_correction_eV": 1.814}, {"method": "HSE06, with r²SCAN's change to the finer mesh in its energy", "charge": 2, "stable_for_fermi_levels_eV": null, "net_spin_μB": 1, "structure": "One S lies on a 4-fold site of C, with 3 Si at 2.17 to 2.19 Å and 1 Sc at 2.46 Å. One Sc lies 0.66 Å from a 4-fold site of Si, with 4 C at 2.06 to 2.37 Å and 1 S at 2.46 Å. Those two atoms are 2.46 Å apart. Its largest moments, in μB, are 0.55 on C and 0.10 on Sc.", "energy_eV": {"HSE06": -2150.382}, "of_which_Kumagai_Oba_correction_eV": 0.904}, {"method": "HSE06, with r²SCAN's change to the finer mesh in its energy", "charge": 1, "stable_for_fermi_levels_eV": [0.0, 3.14], "net_spin_μB": 0, "structure": "One S lies on a 4-fold site of C, with 3 Si at 2.17 Å and 1 Sc at 2.47 Å. One Sc lies 0.66 Å from a 4-fold site of Si, with 4 C at 2.06 to 2.37 Å and 1 S at 2.47 Å. Those two atoms are 2.47 Å apart.", "energy_eV": {"HSE06": -2150.492}, "of_which_Kumagai_Oba_correction_eV": 0.297, "nearest_atoms": ["S 0.00 0.00 1.23", "Sc 0.00 0.00 -1.23", "C -1.79 1.02 -1.27", "C -0.01 -2.06 -1.27", "C 1.80 1.04 -1.27", "Si 0.00 2.02 2.02", "Si 1.75 -1.01 2.02", "Si -1.76 -1.01 2.01", "C 0.00 0.00 -3.60"], "next_state_found": {"method": "HSE06", "higher_by_eV": {"HSE06": 0.49}, "net_spin_μB": 0, "structure": "One S lies on a 4-fold site of C, with 3 Si at 2.16 to 2.18 Å and 1 Sc at 2.42 Å. One Sc lies 0.57 Å from a 4-fold site of Si, with 3 C at 2.06 to 2.07 Å and 1 S at 2.42 Å. Those two atoms are 2.42 Å apart."}}, {"method": "HSE06, with r²SCAN's change to the finer mesh in its energy", "charge": 0, "stable_for_fermi_levels_eV": null, "net_spin_μB": 1, "structure": "One S lies on a 4-fold site of C, with 3 Si at 2.14 to 2.28 Å and 1 Sc at 2.37 Å. One Sc lies 0.35 Å from a 4-fold site of Si, with 3 C at 2.06 to 2.09 Å and 1 S at 2.37 Å. Those two atoms are 2.37 Å apart. Its largest moments, in μB, are 0.25 on Si.", "energy_eV": {"HSE06": -2147.026}, "of_which_Kumagai_Oba_correction_eV": 0}, {"method": "HSE06, with r²SCAN's change to the finer mesh in its energy", "charge": -1, "stable_for_fermi_levels_eV": null, "net_spin_μB": 0, "structure": "One S lies on a 4-fold site of C, with 3 Si at 2.14 to 2.49 Å and 1 Sc at 2.43 Å. One Sc lies 0.56 Å from a 4-fold site of Si, with 4 C at 2.07 to 2.48 Å and 1 S at 2.43 Å. Those two atoms are 2.43 Å apart. Of the host's other atoms, these have drawn together: Si–Si from 3.08 to 2.46 Å and Si–Si from 3.08 to 2.47 Å.", "energy_eV": {"HSE06": -2144.026}, "of_which_Kumagai_Oba_correction_eV": 0.028}], "search": {"charges_tried": [-3, -2, -1, 0, 1, 2, 3], "r2SCAN_relaxations_in_the_small_cell": 340, "r2SCAN_relaxations_in_the_main_cell": 34, "HSE06_relaxations": 13}, "host_crystal": {"lattice": "relaxed in r²SCAN", "primitive_cell_Å": ["3.0775 0.0000 0.0000", "-1.5388 2.6652 0.0000", "0.0000 0.0000 10.0765"], "atoms_Å": ["Si 0.0000 0.0000 10.0762", "Si 0.0000 0.0000 5.0380", "Si 0.0000 1.7768 2.5194", "Si 1.5388 0.8884 7.5577", "C 0.0000 0.0000 1.8885", "C 0.0000 0.0000 6.9268", "C 0.0000 1.7768 4.4143", "C 1.5388 0.8884 9.4526"], "static_permittivity_in_r2SCAN_xx_yy_zz": [9.7, 9.7, 10.4], "supercells": {"small": {"atoms": 96, "nearest_image_Å": 10.7}, "main": {"atoms": 160, "nearest_image_Å": 12.3, "matrix": [[0, 4, 0], [2, -1, -1], [-5, -2, 0]], "k_point": [0.188, 0.145, 0.25]}, "large": {"atoms": 320, "nearest_image_Å": 15.9}}}, "notes_on_the_results": {"notes_with_values_in_HSE06_unless_they_name_another_method": ["Sc_Si(+1) has another spin within 0.1 eV, so its spin is undecided."]}, "run_times": ["search of many r²SCAN relaxations, four at a time, in the small cell, 11 runs (96 atoms): 532 to 1,943 s each on 16 vCPUs (AMD EPYC, Intel Xeon).", "r²SCAN relaxation, in the main cell, 38 runs: 28 to 124 s each on 8 vCPUs (AMD EPYC, Intel Xeon).", "HSE06 band edges, in the primitive cell (8 atoms): 8 s on 32 vCPUs (AMD EPYC).", "r²SCAN band edges, in the primitive cell, 2 runs (8 atoms): 6 to 10 s each on 32 vCPUs (AMD EPYC).", "HSE06 relaxation, in the main cell, 14 runs: 5 to 15 s each on one H100.", "r²SCAN single point, in the main cell on 2×2×2 k-points, 22 runs: 29 to 94 s each on 16 vCPUs (AMD EPYC).", "r²SCAN single point, in the main cell, 8 runs: 25 to 64 s each on 8 vCPUs (AMD EPYC, Intel Xeon).", "r²SCAN relaxation, in the large cell: 31 s on 32 vCPUs (AMD EPYC).", "r²SCAN relaxation, in the large cell, 3 runs: 5 to 7 s each on one H100."]}